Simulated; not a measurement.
{"series": "A film of polar (Pca2₁) Hf₀.₅Zr₀.₅O₂ (001), 8 cation planes thick, at the polar bulk's lattice, between two like electrodes, with 1/2 O added for each outermost cation at the top face", "what_changes": "both electrodes", "about": "These values are gathered from the members' own records, and the series may have further members that aren't given here. A pair of members is compared in the methods that have both. The methods disagree on it if two put it in opposite orders, each by more than any stated margin, and it's otherwise too close to tell if one is within that margin. Signs are counted likewise. A percentage is null where the mean size is within the margin. Agreement between methods doesn't show that they're right.", "quantities": [{"quantity": "the electron barrier at the top electrode, with the polarisation pointing towards it, with HSE06's band edges, in eV", "methods_and_checks": ["Each is a shorted, periodic stack at 0 K, relaxed in r²SCAN+rVV10 in VASP from one domain, with interfaces that the learned potential PET-MAD proposed. The other methods are single points on that structure. The electrodes are strained onto the film, by amounts and in cells that can differ between members. An alloy is one ordered arrangement. A stack with an electrode of pure Fe, Co or Ni has collinear spin, and any other has no spin, even if it's magnetic. A barrier is the distance from the Fermi level to the film's band edge, extrapolated to its outermost cations along the straight line of the electrostatic potential at its middle's atoms, whose slope is the field. In a polar (001) fluorite that line is fitted with a tail from each face, which falls to 31% a plane, so its field is the one that the middle would have without the faces' distortions. The values with HSE06's edges are r²SCAN+rVV10's, moved by HSE06's shift of the edge in the film's bulk, so for one bulk their changes are r²SCAN+rVV10's own. These ideal interfaces miss our marks against measured ones, which are rough, oxidised and full of defects. Our 52 barriers with HSE06's edges are a mean of 0.6 eV (28%) off, counting three that we couldn't calculate as wholly wrong, and their changes between electrodes 0.47 eV (94%), with 71% of signs right. In GaN the Fermi level always came out too near the valence band, by up to 1.2 eV. In our own tests, HSE06 in the whole stack differed from its edges alone by a mean of 0.15 eV, and by up to 0.7 (25%). An electrode twice as thick moved two stacks' barriers by up to 0.07 eV (3%), and Quantum ESPRESSO matched VASP's PBEsol barriers to a mean of 0.01 eV (under 1%). Faces of nearly the same energy can have very different barriers, and the search can miss a lower one. Between HfO₂, Hf₀.₅Zr₀.₅O₂ and ZrO₂ on one electrode, beyond the usual shift between those films, 30% of the barriers differed by over 0.25 eV (14% of their mean), and the worst by 2.5 eV, which can reverse the change on switching. So such a difference may come from the face that was found, and not from the film or electrode."], "members": [{"member": "Mo(110)", "note": "Its cell has 79 Å², with an electrode strained by up to 3%. The film is reconstructed at the face that the polarisation points towards, which can move a barrier by several tenths of an eV.", "HSE06's edges on r²SCAN+rVV10's line-up": 1.97}, {"member": "N-ended TiN(111)", "note": "Its cell has 79 Å², with an electrode strained by up to 1%. The film is reconstructed at the face that the polarisation points towards, which can move a barrier by several tenths of an eV. It has doubts on a distorted electrode.", "HSE06's edges on r²SCAN+rVV10's line-up": 3.1}, {"member": "O-ended IrO₂(100)", "note": "Its cell has 79 Å², with an electrode strained by up to 5%. Polarised downwards: Its polarisation reversed. The film is reconstructed at both faces, which can move a barrier by several tenths of an eV.", "HSE06's edges on r²SCAN+rVV10's line-up": 4.87}, {"member": "O-ended RuO₂(100)", "note": "Its cell has 79 Å², with an electrode strained by up to 4%. The film is reconstructed at both faces, which can move a barrier by several tenths of an eV. It has doubts on spin.", "HSE06's edges on r²SCAN+rVV10's line-up": 4.51}, {"member": "RuAl(110)", "note": "Its cell has 79 Å², with an electrode strained by up to 3%. The film is reconstructed at the face that the polarisation points towards, which can move a barrier by several tenths of an eV. It has doubts on the k-mesh.", "HSE06's edges on r²SCAN+rVV10's line-up": 2.06}, {"member": "Si-ended CoSi₂(001)", "note": "Its cell has 26 Å², with an electrode strained by up to 5%.", "HSE06's edges on r²SCAN+rVV10's line-up": 1.46}, {"member": "Ta-ended TaN(111)", "note": "Its cell has 79 Å², with an electrode strained by up to 3%. It has doubts on a distorted electrode.", "HSE06's edges on r²SCAN+rVV10's line-up": 1.52}, {"member": "Ti-ended TiN(111)", "note": "Its cell has 79 Å², with an electrode strained by up to 1%. The film is reconstructed at the face that the polarisation points towards, which can move a barrier by several tenths of an eV. It has doubts on a barrier that electrons in the film probably pin.", "HSE06's edges on r²SCAN+rVV10's line-up": 0.9}, {"member": "W(110)", "note": "Its cell has 79 Å², with an electrode strained by up to 2%. It has doubts on the k-mesh.", "HSE06's edges on r²SCAN+rVV10's line-up": 1.89}]}, {"quantity": "the electron barrier at the top electrode, with the polarisation pointing towards it, in eV", "methods_and_checks": ["Each is a shorted, periodic stack at 0 K, relaxed in r²SCAN+rVV10 in VASP from one domain, with interfaces that the learned potential PET-MAD proposed. The other methods are single points on that structure. The electrodes are strained onto the film, by amounts and in cells that can differ between members. An alloy is one ordered arrangement. A stack with an electrode of pure Fe, Co or Ni has collinear spin, and any other has no spin, even if it's magnetic. A barrier is the distance from the Fermi level to the film's band edge, extrapolated to its outermost cations along the straight line of the electrostatic potential at its middle's atoms, whose slope is the field. In a polar (001) fluorite that line is fitted with a tail from each face, which falls to 31% a plane, so its field is the one that the middle would have without the faces' distortions. These ideal interfaces miss our marks against measured ones, which are rough, oxidised and full of defects. Our 52 barriers with HSE06's edges are a mean of 0.6 eV (28%) off, counting three that we couldn't calculate as wholly wrong, and their changes between electrodes 0.47 eV (94%), with 71% of signs right. In GaN the Fermi level always came out too near the valence band, by up to 1.2 eV. In our own tests, HSE06 in the whole stack differed from its edges alone by a mean of 0.15 eV, and by up to 0.7 (25%). An electrode twice as thick moved two stacks' barriers by up to 0.07 eV (3%), and Quantum ESPRESSO matched VASP's PBEsol barriers to a mean of 0.01 eV (under 1%). Faces of nearly the same energy can have very different barriers, and the search can miss a lower one. Between HfO₂, Hf₀.₅Zr₀.₅O₂ and ZrO₂ on one electrode, beyond the usual shift between those films, 30% of the barriers differed by over 0.25 eV (14% of their mean), and the worst by 2.5 eV, which can reverse the change on switching. So such a difference may come from the face that was found, and not from the film or electrode."], "members": [{"member": "Mo(110)", "note": "Its cell has 79 Å², with an electrode strained by up to 3%. The film is reconstructed at the face that the polarisation points towards, which can move a barrier by several tenths of an eV.", "r²SCAN+rVV10": 1.55, "PBEsol": 1.31, "LDA": 1.27, "RPBE": 1.38, "TASK": 1.86}, {"member": "N-ended TiN(111)", "note": "Its cell has 79 Å², with an electrode strained by up to 1%. The film is reconstructed at the face that the polarisation points towards, which can move a barrier by several tenths of an eV. It has doubts on a distorted electrode.", "r²SCAN+rVV10": 2.68, "PBEsol": 2.37, "LDA": 2.32, "RPBE": 2.42, "TASK": 3.12}, {"member": "O-ended IrO₂(100)", "note": "Its cell has 79 Å², with an electrode strained by up to 5%. Polarised downwards: Its polarisation reversed. The film is reconstructed at both faces, which can move a barrier by several tenths of an eV.", "r²SCAN+rVV10": 4.45, "PBEsol": 3.88, "LDA": 3.84, "RPBE": 4.01, "TASK": 5.12}, {"member": "O-ended RuO₂(100)", "note": "Its cell has 79 Å², with an electrode strained by up to 4%. The film is reconstructed at both faces, which can move a barrier by several tenths of an eV. It has doubts on spin.", "r²SCAN+rVV10": 4.09, "PBEsol": 3.58, "LDA": 3.52, "RPBE": 3.7, "TASK": 4.71}, {"member": "RuAl(110)", "note": "Its cell has 79 Å², with an electrode strained by up to 3%. The film is reconstructed at the face that the polarisation points towards, which can move a barrier by several tenths of an eV. It has doubts on the k-mesh.", "r²SCAN+rVV10": 1.64, "PBEsol": 1.43, "LDA": 1.38, "RPBE": 1.49, "TASK": 1.96}, {"member": "Si-ended CoSi₂(001)", "note": "Its cell has 26 Å², with an electrode strained by up to 5%.", "r²SCAN+rVV10": 1.04, "PBEsol": 0.88, "LDA": 0.82, "RPBE": 0.93, "TASK": 1.33}, {"member": "Ta-ended TaN(111)", "note": "Its cell has 79 Å², with an electrode strained by up to 3%. It has doubts on a distorted electrode.", "r²SCAN+rVV10": 1.09, "PBEsol": 0.94, "LDA": 0.9, "RPBE": 0.99, "TASK": 1.36}, {"member": "Ti-ended TiN(111)", "note": "Its cell has 79 Å², with an electrode strained by up to 1%. The film is reconstructed at the face that the polarisation points towards, which can move a barrier by several tenths of an eV. It has doubts on a barrier that electrons in the film probably pin.", "r²SCAN+rVV10": 0.48, "PBEsol": 0.43, "LDA": 0.42, "RPBE": 0.42, "TASK": 0.54}, {"member": "W(110)", "note": "Its cell has 79 Å², with an electrode strained by up to 2%. It has doubts on the k-mesh.", "r²SCAN+rVV10": 1.46, "PBEsol": 1.23, "LDA": 1.19, "RPBE": 1.3, "TASK": 1.78}], "agreement": {"margin": 0.05, "all methods": {"on_each_member's_sign": {"agree": 9, "disagree": 0}, "on_each_pair's_order": {"agree": 35, "disagree": 0, "too_close_to_tell": 1}}, "PBEsol against r²SCAN+rVV10": {"on_each_member's_sign": {"agree": 9, "disagree": 0}, "on_each_pair's_order": {"agree": 35, "disagree": 0, "too_close_to_tell": 1}, "mean_difference": -0.27, "mean_absolute_difference_as_percent_of_the_mean_size": 13.1, "mean_absolute_difference_in_changes_between_members_as_percent_of_their_mean_size": 12.3}, "LDA against r²SCAN+rVV10": {"on_each_member's_sign": {"agree": 9, "disagree": 0}, "on_each_pair's_order": {"agree": 35, "disagree": 0, "too_close_to_tell": 1}, "mean_difference": -0.313, "mean_absolute_difference_as_percent_of_the_mean_size": 15.3, "mean_absolute_difference_in_changes_between_members_as_percent_of_their_mean_size": 12.8}, "RPBE against r²SCAN+rVV10": {"on_each_member's_sign": {"agree": 9, "disagree": 0}, "on_each_pair's_order": {"agree": 35, "disagree": 0, "too_close_to_tell": 1}, "mean_difference": -0.204, "mean_absolute_difference_as_percent_of_the_mean_size": 10.0, "mean_absolute_difference_in_changes_between_members_as_percent_of_their_mean_size": 9.5}, "TASK against r²SCAN+rVV10": {"on_each_member's_sign": {"agree": 9, "disagree": 0}, "on_each_pair's_order": {"agree": 35, "disagree": 0, "too_close_to_tell": 1}, "mean_difference": 0.367, "mean_absolute_difference_as_percent_of_the_mean_size": 17.9, "mean_absolute_difference_in_changes_between_members_as_percent_of_their_mean_size": 13.4}}}, {"quantity": "the electron barrier at the top electrode, with the polarisation pointing away from it, with HSE06's band edges, in eV", "methods_and_checks": ["Each is a shorted, periodic stack at 0 K, relaxed in r²SCAN+rVV10 in VASP from one domain, with interfaces that the learned potential PET-MAD proposed. The other methods are single points on that structure. The electrodes are strained onto the film, by amounts and in cells that can differ between members. An alloy is one ordered arrangement. A stack with an electrode of pure Fe, Co or Ni has collinear spin, and any other has no spin, even if it's magnetic. A barrier is the distance from the Fermi level to the film's band edge, extrapolated to its outermost cations along the straight line of the electrostatic potential at its middle's atoms, whose slope is the field. In a polar (001) fluorite that line is fitted with a tail from each face, which falls to 31% a plane, so its field is the one that the middle would have without the faces' distortions. The values with HSE06's edges are r²SCAN+rVV10's, moved by HSE06's shift of the edge in the film's bulk, so for one bulk their changes are r²SCAN+rVV10's own. These ideal interfaces miss our marks against measured ones, which are rough, oxidised and full of defects. Our 52 barriers with HSE06's edges are a mean of 0.6 eV (28%) off, counting three that we couldn't calculate as wholly wrong, and their changes between electrodes 0.47 eV (94%), with 71% of signs right. In GaN the Fermi level always came out too near the valence band, by up to 1.2 eV. In our own tests, HSE06 in the whole stack differed from its edges alone by a mean of 0.15 eV, and by up to 0.7 (25%). An electrode twice as thick moved two stacks' barriers by up to 0.07 eV (3%), and Quantum ESPRESSO matched VASP's PBEsol barriers to a mean of 0.01 eV (under 1%). Faces of nearly the same energy can have very different barriers, and the search can miss a lower one. Between HfO₂, Hf₀.₅Zr₀.₅O₂ and ZrO₂ on one electrode, beyond the usual shift between those films, 30% of the barriers differed by over 0.25 eV (14% of their mean), and the worst by 2.5 eV, which can reverse the change on switching. So such a difference may come from the face that was found, and not from the film or electrode."], "members": [{"member": "Mo(110)", "note": "Its cell has 79 Å², with an electrode strained by up to 3%. The film is reconstructed at the face that the polarisation points towards, which can move a barrier by several tenths of an eV.", "HSE06's edges on r²SCAN+rVV10's line-up": 1.78}, {"member": "N-ended TiN(111)", "note": "Its cell has 79 Å², with an electrode strained by up to 1%. The film is reconstructed at the face that the polarisation points towards, which can move a barrier by several tenths of an eV. It has doubts on a distorted electrode.", "HSE06's edges on r²SCAN+rVV10's line-up": 3.63}, {"member": "O-ended RuO₂(100)", "note": "Its cell has 79 Å², with an electrode strained by up to 4%. The film is reconstructed at both faces, which can move a barrier by several tenths of an eV. It has doubts on spin.", "HSE06's edges on r²SCAN+rVV10's line-up": 4.55}, {"member": "RuAl(110)", "note": "Its cell has 79 Å², with an electrode strained by up to 3%. The film is reconstructed at the face that the polarisation points towards, which can move a barrier by several tenths of an eV. It has doubts on the k-mesh.", "HSE06's edges on r²SCAN+rVV10's line-up": 2.08}, {"member": "Si-ended CoSi₂(001)", "note": "Its cell has 26 Å², with an electrode strained by up to 5%.", "HSE06's edges on r²SCAN+rVV10's line-up": 2.99}, {"member": "Ta-ended TaN(111)", "note": "Its cell has 79 Å², with an electrode strained by up to 3%. It has doubts on a distorted electrode.", "HSE06's edges on r²SCAN+rVV10's line-up": 1.13}, {"member": "Ti-ended TiN(111)", "note": "Its cell has 79 Å², with an electrode strained by up to 1%. The film is reconstructed at the face that the polarisation points towards, which can move a barrier by several tenths of an eV. It has doubts on a barrier that electrons in the film probably pin.", "HSE06's edges on r²SCAN+rVV10's line-up": 1.18}, {"member": "W(110)", "note": "Its cell has 79 Å², with an electrode strained by up to 2%. It has doubts on the k-mesh.", "HSE06's edges on r²SCAN+rVV10's line-up": 2.07}]}, {"quantity": "the electron barrier at the top electrode, with the polarisation pointing away from it, in eV", "methods_and_checks": ["Each is a shorted, periodic stack at 0 K, relaxed in r²SCAN+rVV10 in VASP from one domain, with interfaces that the learned potential PET-MAD proposed. The other methods are single points on that structure. The electrodes are strained onto the film, by amounts and in cells that can differ between members. An alloy is one ordered arrangement. A stack with an electrode of pure Fe, Co or Ni has collinear spin, and any other has no spin, even if it's magnetic. A barrier is the distance from the Fermi level to the film's band edge, extrapolated to its outermost cations along the straight line of the electrostatic potential at its middle's atoms, whose slope is the field. In a polar (001) fluorite that line is fitted with a tail from each face, which falls to 31% a plane, so its field is the one that the middle would have without the faces' distortions. These ideal interfaces miss our marks against measured ones, which are rough, oxidised and full of defects. Our 52 barriers with HSE06's edges are a mean of 0.6 eV (28%) off, counting three that we couldn't calculate as wholly wrong, and their changes between electrodes 0.47 eV (94%), with 71% of signs right. In GaN the Fermi level always came out too near the valence band, by up to 1.2 eV. In our own tests, HSE06 in the whole stack differed from its edges alone by a mean of 0.15 eV, and by up to 0.7 (25%). An electrode twice as thick moved two stacks' barriers by up to 0.07 eV (3%), and Quantum ESPRESSO matched VASP's PBEsol barriers to a mean of 0.01 eV (under 1%). Faces of nearly the same energy can have very different barriers, and the search can miss a lower one. Between HfO₂, Hf₀.₅Zr₀.₅O₂ and ZrO₂ on one electrode, beyond the usual shift between those films, 30% of the barriers differed by over 0.25 eV (14% of their mean), and the worst by 2.5 eV, which can reverse the change on switching. So such a difference may come from the face that was found, and not from the film or electrode."], "members": [{"member": "Mo(110)", "note": "Its cell has 79 Å², with an electrode strained by up to 3%. The film is reconstructed at the face that the polarisation points towards, which can move a barrier by several tenths of an eV.", "r²SCAN+rVV10": 1.35, "PBEsol": 1.12, "LDA": 1.07, "RPBE": 1.18, "TASK": 1.67}, {"member": "N-ended TiN(111)", "note": "Its cell has 79 Å², with an electrode strained by up to 1%. The film is reconstructed at the face that the polarisation points towards, which can move a barrier by several tenths of an eV. It has doubts on a distorted electrode.", "r²SCAN+rVV10": 3.2, "PBEsol": 2.81, "LDA": 2.79, "RPBE": 2.87, "TASK": 3.65}, {"member": "O-ended RuO₂(100)", "note": "Its cell has 79 Å², with an electrode strained by up to 4%. The film is reconstructed at both faces, which can move a barrier by several tenths of an eV. It has doubts on spin.", "r²SCAN+rVV10": 4.13, "PBEsol": 3.58, "LDA": 3.55, "RPBE": 3.71, "TASK": 4.73}, {"member": "RuAl(110)", "note": "Its cell has 79 Å², with an electrode strained by up to 3%. The film is reconstructed at the face that the polarisation points towards, which can move a barrier by several tenths of an eV. It has doubts on the k-mesh.", "r²SCAN+rVV10": 1.66, "PBEsol": 1.4, "LDA": 1.34, "RPBE": 1.46, "TASK": 2.03}, {"member": "Si-ended CoSi₂(001)", "note": "Its cell has 26 Å², with an electrode strained by up to 5%.", "r²SCAN+rVV10": 2.57, "PBEsol": 2.2, "LDA": 2.12, "RPBE": 2.29, "TASK": 3.03}, {"member": "Ta-ended TaN(111)", "note": "Its cell has 79 Å², with an electrode strained by up to 3%. It has doubts on a distorted electrode.", "r²SCAN+rVV10": 0.71, "PBEsol": 0.55, "LDA": 0.52, "RPBE": 0.59, "TASK": 0.95}, {"member": "Ti-ended TiN(111)", "note": "Its cell has 79 Å², with an electrode strained by up to 1%. The film is reconstructed at the face that the polarisation points towards, which can move a barrier by several tenths of an eV. It has doubts on a barrier that electrons in the film probably pin.", "r²SCAN+rVV10": 0.75, "PBEsol": 0.65, "LDA": 0.64, "RPBE": 0.68, "TASK": 0.9}, {"member": "W(110)", "note": "Its cell has 79 Å², with an electrode strained by up to 2%. It has doubts on the k-mesh.", "r²SCAN+rVV10": 1.64, "PBEsol": 1.36, "LDA": 1.31, "RPBE": 1.42, "TASK": 2.0}], "agreement": {"margin": 0.05, "all methods": {"on_each_member's_sign": {"agree": 8, "disagree": 0}, "on_each_pair's_order": {"agree": 26, "disagree": 0, "too_close_to_tell": 2}}, "PBEsol against r²SCAN+rVV10": {"on_each_member's_sign": {"agree": 8, "disagree": 0}, "on_each_pair's_order": {"agree": 26, "disagree": 0, "too_close_to_tell": 2}, "mean_difference": -0.292, "mean_absolute_difference_as_percent_of_the_mean_size": 14.6, "mean_absolute_difference_in_changes_between_members_as_percent_of_their_mean_size": 11.9}, "LDA against r²SCAN+rVV10": {"on_each_member's_sign": {"agree": 8, "disagree": 0}, "on_each_pair's_order": {"agree": 26, "disagree": 0, "too_close_to_tell": 2}, "mean_difference": -0.334, "mean_absolute_difference_as_percent_of_the_mean_size": 16.7, "mean_absolute_difference_in_changes_between_members_as_percent_of_their_mean_size": 12.5}, "RPBE against r²SCAN+rVV10": {"on_each_member's_sign": {"agree": 8, "disagree": 0}, "on_each_pair's_order": {"agree": 26, "disagree": 0, "too_close_to_tell": 2}, "mean_difference": -0.226, "mean_absolute_difference_as_percent_of_the_mean_size": 11.3, "mean_absolute_difference_in_changes_between_members_as_percent_of_their_mean_size": 9.7}, "TASK against r²SCAN+rVV10": {"on_each_member's_sign": {"agree": 8, "disagree": 0}, "on_each_pair's_order": {"agree": 26, "disagree": 0, "too_close_to_tell": 2}, "mean_difference": 0.369, "mean_absolute_difference_as_percent_of_the_mean_size": 18.4, "mean_absolute_difference_in_changes_between_members_as_percent_of_their_mean_size": 11.7}}}, {"quantity": "the upward polarisation in the film's middle, as a share of the bulk's at the same strain, after relaxing from the upward state", "methods_and_checks": ["Each is a shorted, periodic stack at 0 K, relaxed in r²SCAN+rVV10 in VASP from one domain, with interfaces that the learned potential PET-MAD proposed. The other methods are single points on that structure. The electrodes are strained onto the film, by amounts and in cells that can differ between members. An alloy is one ordered arrangement. A stack with an electrode of pure Fe, Co or Ni has collinear spin, and any other has no spin, even if it's magnetic. The barriers' changes on switching also miss our mark. Eight are a mean of 0.7 eV (130%) from measured ones, which is worse than guessing no change. SrRuO₃'s screening length on BaTiO₃ is 2.1 and 3.4 times two measured ones. An electrode twice as thick moved two stacks' changes by 0.05 eV (14 and 10%). Faces of nearly the same energy can have very different barriers, and the search can miss a lower one. Between HfO₂, Hf₀.₅Zr₀.₅O₂ and ZrO₂ on one electrode, beyond the usual shift between those films, 30% of the barriers differed by over 0.25 eV (14% of their mean), and the worst by 2.5 eV, which can reverse the change on switching. So such a difference may come from the face that was found, and not from the film or electrode."], "members": [{"member": "Mo(110)", "note": "Its cell has 79 Å², with an electrode strained by up to 3%. The film is reconstructed at the face that the polarisation points towards, which can move a barrier by several tenths of an eV.", "r²SCAN+rVV10": 0.99}, {"member": "N-ended TiN(111)", "note": "Its cell has 79 Å², with an electrode strained by up to 1%. The film is reconstructed at the face that the polarisation points towards, which can move a barrier by several tenths of an eV. It has doubts on a distorted electrode.", "r²SCAN+rVV10": 1.06}, {"member": "O-ended IrO₂(100)", "note": "Its cell has 79 Å², with an electrode strained by up to 5%. Polarised downwards: Its polarisation reversed. The film is reconstructed at both faces, which can move a barrier by several tenths of an eV.", "r²SCAN+rVV10": 1.11}, {"member": "O-ended RuO₂(100)", "note": "Its cell has 79 Å², with an electrode strained by up to 4%. The film is reconstructed at both faces, which can move a barrier by several tenths of an eV. It has doubts on spin.", "r²SCAN+rVV10": 1.07}, {"member": "RuAl(110)", "note": "Its cell has 79 Å², with an electrode strained by up to 3%. The film is reconstructed at the face that the polarisation points towards, which can move a barrier by several tenths of an eV. It has doubts on the k-mesh.", "r²SCAN+rVV10": 1.0}, {"member": "Si-ended CoSi₂(001)", "note": "Its cell has 26 Å², with an electrode strained by up to 5%.", "r²SCAN+rVV10": 0.93}, {"member": "Ta-ended TaN(111)", "note": "Its cell has 79 Å², with an electrode strained by up to 3%. It has doubts on a distorted electrode.", "r²SCAN+rVV10": 1.01}, {"member": "Ti-ended TiN(111)", "note": "Its cell has 79 Å², with an electrode strained by up to 1%. The film is reconstructed at the face that the polarisation points towards, which can move a barrier by several tenths of an eV. It has doubts on a barrier that electrons in the film probably pin.", "r²SCAN+rVV10": 0.92}, {"member": "W(110)", "note": "Its cell has 79 Å², with an electrode strained by up to 2%. It has doubts on the k-mesh.", "r²SCAN+rVV10": 0.99}]}, {"quantity": "the downward polarisation in the film's middle, as a share of the bulk's at the same strain, after relaxing from the downward state", "methods_and_checks": ["Each is a shorted, periodic stack at 0 K, relaxed in r²SCAN+rVV10 in VASP from one domain, with interfaces that the learned potential PET-MAD proposed. The other methods are single points on that structure. The electrodes are strained onto the film, by amounts and in cells that can differ between members. An alloy is one ordered arrangement. A stack with an electrode of pure Fe, Co or Ni has collinear spin, and any other has no spin, even if it's magnetic. The barriers' changes on switching also miss our mark. Eight are a mean of 0.7 eV (130%) from measured ones, which is worse than guessing no change. SrRuO₃'s screening length on BaTiO₃ is 2.1 and 3.4 times two measured ones. An electrode twice as thick moved two stacks' changes by 0.05 eV (14 and 10%). Faces of nearly the same energy can have very different barriers, and the search can miss a lower one. Between HfO₂, Hf₀.₅Zr₀.₅O₂ and ZrO₂ on one electrode, beyond the usual shift between those films, 30% of the barriers differed by over 0.25 eV (14% of their mean), and the worst by 2.5 eV, which can reverse the change on switching. So such a difference may come from the face that was found, and not from the film or electrode."], "members": [{"member": "Mo(110)", "note": "Its cell has 79 Å², with an electrode strained by up to 3%. The film is reconstructed at the face that the polarisation points towards, which can move a barrier by several tenths of an eV.", "r²SCAN+rVV10": 1.01}, {"member": "N-ended TiN(111)", "note": "Its cell has 79 Å², with an electrode strained by up to 1%. The film is reconstructed at the face that the polarisation points towards, which can move a barrier by several tenths of an eV. It has doubts on a distorted electrode.", "r²SCAN+rVV10": 1.19}, {"member": "O-ended IrO₂(100)", "note": "Its cell has 79 Å², with an electrode strained by up to 5%. Polarised downwards: Its polarisation reversed. The film is reconstructed at both faces, which can move a barrier by several tenths of an eV.", "r²SCAN+rVV10": -0.79}, {"member": "O-ended RuO₂(100)", "note": "Its cell has 79 Å², with an electrode strained by up to 4%. The film is reconstructed at both faces, which can move a barrier by several tenths of an eV. It has doubts on spin.", "r²SCAN+rVV10": 0.56}, {"member": "RuAl(110)", "note": "Its cell has 79 Å², with an electrode strained by up to 3%. The film is reconstructed at the face that the polarisation points towards, which can move a barrier by several tenths of an eV. It has doubts on the k-mesh.", "r²SCAN+rVV10": 1.0}, {"member": "Si-ended CoSi₂(001)", "note": "Its cell has 26 Å², with an electrode strained by up to 5%.", "r²SCAN+rVV10": 0.83}, {"member": "Ta-ended TaN(111)", "note": "Its cell has 79 Å², with an electrode strained by up to 3%. It has doubts on a distorted electrode.", "r²SCAN+rVV10": 1.17}, {"member": "Ti-ended TiN(111)", "note": "Its cell has 79 Å², with an electrode strained by up to 1%. The film is reconstructed at the face that the polarisation points towards, which can move a barrier by several tenths of an eV. It has doubts on a barrier that electrons in the film probably pin.", "r²SCAN+rVV10": 0.94}, {"member": "W(110)", "note": "Its cell has 79 Å², with an electrode strained by up to 2%. It has doubts on the k-mesh.", "r²SCAN+rVV10": 1.06}]}, {"quantity": "the top electrode's electron barrier with the polarisation pointing away from it, less that with it pointing towards it, in eV", "methods_and_checks": ["Each is a shorted, periodic stack at 0 K, relaxed in r²SCAN+rVV10 in VASP from one domain, with interfaces that the learned potential PET-MAD proposed. The other methods are single points on that structure. The electrodes are strained onto the film, by amounts and in cells that can differ between members. An alloy is one ordered arrangement. A stack with an electrode of pure Fe, Co or Ni has collinear spin, and any other has no spin, even if it's magnetic. A barrier is the distance from the Fermi level to the film's band edge, extrapolated to its outermost cations along the straight line of the electrostatic potential at its middle's atoms, whose slope is the field. In a polar (001) fluorite that line is fitted with a tail from each face, which falls to 31% a plane, so its field is the one that the middle would have without the faces' distortions. A cubic electrode on a perovskite starts from one registry in both polarities, and otherwise each polarity has its own lowest interfaces. A change in their bonding can outweigh the imperfect screening, and reverse the sign. The barriers' changes on switching also miss our mark. Eight are a mean of 0.7 eV (130%) from measured ones, which is worse than guessing no change. SrRuO₃'s screening length on BaTiO₃ is 2.1 and 3.4 times two measured ones. An electrode twice as thick moved two stacks' changes by 0.05 eV (14 and 10%). Faces of nearly the same energy can have very different barriers, and the search can miss a lower one. Between HfO₂, Hf₀.₅Zr₀.₅O₂ and ZrO₂ on one electrode, beyond the usual shift between those films, 30% of the barriers differed by over 0.25 eV (14% of their mean), and the worst by 2.5 eV, which can reverse the change on switching. So such a difference may come from the face that was found, and not from the film or electrode."], "members": [{"member": "Mo(110)", "note": "Its cell has 79 Å², with an electrode strained by up to 3%. The film is reconstructed at the face that the polarisation points towards, which can move a barrier by several tenths of an eV.", "r²SCAN+rVV10": -0.19, "PBEsol": -0.19, "LDA": -0.19, "RPBE": -0.19, "TASK": -0.19}, {"member": "N-ended TiN(111)", "note": "Its cell has 79 Å², with an electrode strained by up to 1%. The film is reconstructed at the face that the polarisation points towards, which can move a barrier by several tenths of an eV. It has doubts on a distorted electrode.", "r²SCAN+rVV10": 0.52, "PBEsol": 0.44, "LDA": 0.46, "RPBE": 0.45, "TASK": 0.54}, {"member": "O-ended RuO₂(100)", "note": "Its cell has 79 Å², with an electrode strained by up to 4%. The film is reconstructed at both faces, which can move a barrier by several tenths of an eV. It has doubts on spin.", "r²SCAN+rVV10": 0.04, "PBEsol": 0.0, "LDA": 0.02, "RPBE": 0.01, "TASK": 0.02}, {"member": "RuAl(110)", "note": "Its cell has 79 Å², with an electrode strained by up to 3%. The film is reconstructed at the face that the polarisation points towards, which can move a barrier by several tenths of an eV. It has doubts on the k-mesh.", "r²SCAN+rVV10": 0.02, "PBEsol": -0.03, "LDA": -0.03, "RPBE": -0.03, "TASK": 0.07}, {"member": "Si-ended CoSi₂(001)", "note": "Its cell has 26 Å², with an electrode strained by up to 5%.", "r²SCAN+rVV10": 1.52, "PBEsol": 1.32, "LDA": 1.3, "RPBE": 1.36, "TASK": 1.7}, {"member": "Ta-ended TaN(111)", "note": "Its cell has 79 Å², with an electrode strained by up to 3%. It has doubts on a distorted electrode.", "r²SCAN+rVV10": -0.39, "PBEsol": -0.39, "LDA": -0.38, "RPBE": -0.4, "TASK": -0.41}, {"member": "Ti-ended TiN(111)", "note": "Its cell has 79 Å², with an electrode strained by up to 1%. The film is reconstructed at the face that the polarisation points towards, which can move a barrier by several tenths of an eV. It has doubts on a barrier that electrons in the film probably pin.", "r²SCAN+rVV10": 0.28, "PBEsol": 0.22, "LDA": 0.23, "RPBE": 0.26, "TASK": 0.35}, {"member": "W(110)", "note": "Its cell has 79 Å², with an electrode strained by up to 2%. It has doubts on the k-mesh.", "r²SCAN+rVV10": 0.18, "PBEsol": 0.13, "LDA": 0.12, "RPBE": 0.13, "TASK": 0.21}], "agreement": {"margin": 0.05, "all methods": {"on_each_member's_sign": {"agree": 6, "disagree": 0, "too_close_to_tell": 2}, "on_each_pair's_order": {"agree": 27, "disagree": 0, "too_close_to_tell": 1}}, "PBEsol against r²SCAN+rVV10": {"on_each_member's_sign": {"agree": 6, "disagree": 0, "too_close_to_tell": 2}, "on_each_pair's_order": {"agree": 27, "disagree": 0, "too_close_to_tell": 1}, "mean_difference": -0.06, "mean_absolute_difference_as_percent_of_the_mean_size": 15.3, "mean_absolute_difference_in_changes_between_members_as_percent_of_their_mean_size": 10.4}, "LDA against r²SCAN+rVV10": {"on_each_member's_sign": {"agree": 6, "disagree": 0, "too_close_to_tell": 2}, "on_each_pair's_order": {"agree": 27, "disagree": 0, "too_close_to_tell": 1}, "mean_difference": -0.0562, "mean_absolute_difference_as_percent_of_the_mean_size": 15.0, "mean_absolute_difference_in_changes_between_members_as_percent_of_their_mean_size": 11.4}, "RPBE against r²SCAN+rVV10": {"on_each_member's_sign": {"agree": 6, "disagree": 0, "too_close_to_tell": 2}, "on_each_pair's_order": {"agree": 27, "disagree": 0, "too_close_to_tell": 1}, "mean_difference": -0.0487, "mean_absolute_difference_as_percent_of_the_mean_size": 12.4, "mean_absolute_difference_in_changes_between_members_as_percent_of_their_mean_size": 8.6}, "TASK against r²SCAN+rVV10": {"on_each_member's_sign": {"agree": 6, "disagree": 0, "too_close_to_tell": 2}, "on_each_pair's_order": {"agree": 27, "disagree": 0, "too_close_to_tell": 1}, "mean_difference": 0.0387, "mean_absolute_difference_as_percent_of_the_mean_size": 12.4, "mean_absolute_difference_in_changes_between_members_as_percent_of_their_mean_size": 11.3}}}, {"quantity": "the top electrode's effective screening length, in Å", "methods_and_checks": ["Each is a shorted, periodic stack at 0 K, relaxed in r²SCAN+rVV10 in VASP from one domain, with interfaces that the learned potential PET-MAD proposed. The other methods are single points on that structure. The electrodes are strained onto the film, by amounts and in cells that can differ between members. An alloy is one ordered arrangement. A stack with an electrode of pure Fe, Co or Ni has collinear spin, and any other has no spin, even if it's magnetic. A barrier is the distance from the Fermi level to the film's band edge, extrapolated to its outermost cations along the straight line of the electrostatic potential at its middle's atoms, whose slope is the field. In a polar (001) fluorite that line is fitted with a tail from each face, which falls to 31% a plane, so its field is the one that the middle would have without the faces' distortions. The effective screening length is ε₀ times the barrier's change on switching, over the displacement field's. A cubic electrode on a perovskite starts from one registry in both polarities, and otherwise each polarity has its own lowest interfaces. A change in their bonding can outweigh the imperfect screening, and reverse the sign. The barriers' changes on switching also miss our mark. Eight are a mean of 0.7 eV (130%) from measured ones, which is worse than guessing no change. SrRuO₃'s screening length on BaTiO₃ is 2.1 and 3.4 times two measured ones. An electrode twice as thick moved two stacks' changes by 0.05 eV (14 and 10%). Faces of nearly the same energy can have very different barriers, and the search can miss a lower one. Between HfO₂, Hf₀.₅Zr₀.₅O₂ and ZrO₂ on one electrode, beyond the usual shift between those films, 30% of the barriers differed by over 0.25 eV (14% of their mean), and the worst by 2.5 eV, which can reverse the change on switching. So such a difference may come from the face that was found, and not from the film or electrode."], "members": [{"member": "Mo(110)", "note": "Its cell has 79 Å², with an electrode strained by up to 3%. The film is reconstructed at the face that the polarisation points towards, which can move a barrier by several tenths of an eV.", "r²SCAN+rVV10": -0.016}, {"member": "N-ended TiN(111)", "note": "Its cell has 79 Å², with an electrode strained by up to 1%. The film is reconstructed at the face that the polarisation points towards, which can move a barrier by several tenths of an eV. It has doubts on a distorted electrode.", "r²SCAN+rVV10": 0.036}, {"member": "O-ended RuO₂(100)", "note": "Its cell has 79 Å², with an electrode strained by up to 4%. The film is reconstructed at both faces, which can move a barrier by several tenths of an eV. It has doubts on spin.", "r²SCAN+rVV10": 0.004}, {"member": "RuAl(110)", "note": "Its cell has 79 Å², with an electrode strained by up to 3%. The film is reconstructed at the face that the polarisation points towards, which can move a barrier by several tenths of an eV. It has doubts on the k-mesh.", "r²SCAN+rVV10": 0.001}, {"member": "Si-ended CoSi₂(001)", "note": "Its cell has 26 Å², with an electrode strained by up to 5%.", "r²SCAN+rVV10": 0.145}, {"member": "Ta-ended TaN(111)", "note": "Its cell has 79 Å², with an electrode strained by up to 3%. It has doubts on a distorted electrode.", "r²SCAN+rVV10": -0.028}, {"member": "Ti-ended TiN(111)", "note": "Its cell has 79 Å², with an electrode strained by up to 1%. The film is reconstructed at the face that the polarisation points towards, which can move a barrier by several tenths of an eV. It has doubts on a barrier that electrons in the film probably pin.", "r²SCAN+rVV10": 0.025}, {"member": "W(110)", "note": "Its cell has 79 Å², with an electrode strained by up to 2%. It has doubts on the k-mesh.", "r²SCAN+rVV10": 0.014}]}, {"quantity": "the built-in voltage, as the top's electron barrier less the bottom's at no displacement field, in V", "methods_and_checks": ["Each is a shorted, periodic stack at 0 K, relaxed in r²SCAN+rVV10 in VASP from one domain, with interfaces that the learned potential PET-MAD proposed. The other methods are single points on that structure. The electrodes are strained onto the film, by amounts and in cells that can differ between members. An alloy is one ordered arrangement. A stack with an electrode of pure Fe, Co or Ni has collinear spin, and any other has no spin, even if it's magnetic. A barrier is the distance from the Fermi level to the film's band edge, extrapolated to its outermost cations along the straight line of the electrostatic potential at its middle's atoms, whose slope is the field. In a polar (001) fluorite that line is fitted with a tail from each face, which falls to 31% a plane, so its field is the one that the middle would have without the faces' distortions. The four built-in voltages that we checked against measurements were a mean of 1.3 V (about 190%) off, and two had the wrong sign. Faces of nearly the same energy can have very different barriers, and the search can miss a lower one. Between HfO₂, Hf₀.₅Zr₀.₅O₂ and ZrO₂ on one electrode, beyond the usual shift between those films, 30% of the barriers differed by over 0.25 eV (14% of their mean), and the worst by 2.5 eV, which can reverse the change on switching. So such a difference may come from the face that was found, and not from the film or electrode."], "members": [{"member": "Mo(110)", "note": "Its cell has 79 Å², with an electrode strained by up to 3%. The film is reconstructed at the face that the polarisation points towards, which can move a barrier by several tenths of an eV.", "r²SCAN+rVV10": -0.07, "PBEsol": -0.06, "LDA": -0.06, "RPBE": -0.06, "TASK": -0.07}, {"member": "N-ended TiN(111)", "note": "Its cell has 79 Å², with an electrode strained by up to 1%. The film is reconstructed at the face that the polarisation points towards, which can move a barrier by several tenths of an eV. It has doubts on a distorted electrode.", "r²SCAN+rVV10": -0.34, "PBEsol": -0.34, "LDA": -0.34, "RPBE": -0.34, "TASK": -0.36}, {"member": "O-ended RuO₂(100)", "note": "Its cell has 79 Å², with an electrode strained by up to 4%. The film is reconstructed at both faces, which can move a barrier by several tenths of an eV. It has doubts on spin.", "r²SCAN+rVV10": 1.46, "PBEsol": 1.33, "LDA": 1.34, "RPBE": 1.34, "TASK": 1.59}, {"member": "RuAl(110)", "note": "Its cell has 79 Å², with an electrode strained by up to 3%. The film is reconstructed at the face that the polarisation points towards, which can move a barrier by several tenths of an eV. It has doubts on the k-mesh.", "r²SCAN+rVV10": 0.0, "PBEsol": 0.01, "LDA": 0.01, "RPBE": 0.01, "TASK": 0.0}, {"member": "Si-ended CoSi₂(001)", "note": "Its cell has 26 Å², with an electrode strained by up to 5%.", "r²SCAN+rVV10": 0.27, "PBEsol": 0.24, "LDA": 0.24, "RPBE": 0.24, "TASK": 0.3}, {"member": "Ta-ended TaN(111)", "note": "Its cell has 79 Å², with an electrode strained by up to 3%. It has doubts on a distorted electrode.", "r²SCAN+rVV10": -0.45, "PBEsol": -0.39, "LDA": -0.39, "RPBE": -0.41, "TASK": -0.49}, {"member": "Ti-ended TiN(111)", "note": "Its cell has 79 Å², with an electrode strained by up to 1%. The film is reconstructed at the face that the polarisation points towards, which can move a barrier by several tenths of an eV. It has doubts on a barrier that electrons in the film probably pin.", "r²SCAN+rVV10": -0.01, "PBEsol": 0.02, "LDA": 0.04, "RPBE": 0.02, "TASK": -0.07}, {"member": "W(110)", "note": "Its cell has 79 Å², with an electrode strained by up to 2%. It has doubts on the k-mesh.", "r²SCAN+rVV10": -0.2, "PBEsol": -0.19, "LDA": -0.19, "RPBE": -0.2, "TASK": -0.2}], "agreement": {"margin": 0.05, "all methods": {"on_each_member's_sign": {"agree": 6, "disagree": 0, "too_close_to_tell": 2}, "on_each_pair's_order": {"agree": 25, "disagree": 0, "too_close_to_tell": 3}}, "PBEsol against r²SCAN+rVV10": {"on_each_member's_sign": {"agree": 6, "disagree": 0, "too_close_to_tell": 2}, "on_each_pair's_order": {"agree": 26, "disagree": 0, "too_close_to_tell": 2}, "mean_difference": -0.005, "mean_absolute_difference_as_percent_of_the_mean_size": 10.0, "mean_absolute_difference_in_changes_between_members_as_percent_of_their_mean_size": 9.7}, "LDA against r²SCAN+rVV10": {"on_each_member's_sign": {"agree": 6, "disagree": 0, "too_close_to_tell": 2}, "on_each_pair's_order": {"agree": 26, "disagree": 0, "too_close_to_tell": 2}, "mean_difference": -0.00125, "mean_absolute_difference_as_percent_of_the_mean_size": 10.4, "mean_absolute_difference_in_changes_between_members_as_percent_of_their_mean_size": 9.9}, "RPBE against r²SCAN+rVV10": {"on_each_member's_sign": {"agree": 6, "disagree": 0, "too_close_to_tell": 2}, "on_each_pair's_order": {"agree": 27, "disagree": 0, "too_close_to_tell": 1}, "mean_difference": -0.0075, "mean_absolute_difference_as_percent_of_the_mean_size": 8.6, "mean_absolute_difference_in_changes_between_members_as_percent_of_their_mean_size": 8.5}, "TASK against r²SCAN+rVV10": {"on_each_member's_sign": {"agree": 6, "disagree": 0, "too_close_to_tell": 2}, "on_each_pair's_order": {"agree": 26, "disagree": 0, "too_close_to_tell": 2}, "mean_difference": 0.005, "mean_absolute_difference_as_percent_of_the_mean_size": 10.0, "mean_absolute_difference_in_changes_between_members_as_percent_of_their_mean_size": 10.2}}}, {"quantity": "the energy polarised upwards less downwards, in J/m²", "methods_and_checks": ["Each is a shorted, periodic stack at 0 K, relaxed in r²SCAN+rVV10 in VASP from one domain, with interfaces that the learned potential PET-MAD proposed. The other methods are single points on that structure. The electrodes are strained onto the film, by amounts and in cells that can differ between members. An alloy is one ordered arrangement. A stack with an electrode of pure Fe, Co or Ni has collinear spin, and any other has no spin, even if it's magnetic. These energies have no measured values to be checked against. Faces of nearly the same energy can have very different barriers, and the search can miss a lower one. Between HfO₂, Hf₀.₅Zr₀.₅O₂ and ZrO₂ on one electrode, beyond the usual shift between those films, 30% of the barriers differed by over 0.25 eV (14% of their mean), and the worst by 2.5 eV, which can reverse the change on switching. So such a difference may come from the face that was found, and not from the film or electrode."], "members": [{"member": "Mo(110)", "note": "Its cell has 79 Å², with an electrode strained by up to 3%. The film is reconstructed at the face that the polarisation points towards, which can move a barrier by several tenths of an eV.", "r²SCAN+rVV10": -0.16, "PBEsol": -0.15, "LDA": -0.16, "RPBE": -0.12}, {"member": "N-ended TiN(111)", "note": "Its cell has 79 Å², with an electrode strained by up to 1%. The film is reconstructed at the face that the polarisation points towards, which can move a barrier by several tenths of an eV. It has doubts on a distorted electrode.", "r²SCAN+rVV10": 1.05, "PBEsol": 0.93, "LDA": 1.22, "RPBE": 0.12}, {"member": "O-ended RuO₂(100)", "note": "Its cell has 79 Å², with an electrode strained by up to 4%. The film is reconstructed at both faces, which can move a barrier by several tenths of an eV. It has doubts on spin.", "r²SCAN+rVV10": -0.67, "PBEsol": -0.71, "LDA": -0.73, "RPBE": -0.57}, {"member": "RuAl(110)", "note": "Its cell has 79 Å², with an electrode strained by up to 3%. The film is reconstructed at the face that the polarisation points towards, which can move a barrier by several tenths of an eV. It has doubts on the k-mesh.", "r²SCAN+rVV10": -0.24, "PBEsol": -0.25, "LDA": -0.25, "RPBE": -0.3}, {"member": "Si-ended CoSi₂(001)", "note": "Its cell has 26 Å², with an electrode strained by up to 5%.", "r²SCAN+rVV10": 0.03, "PBEsol": 0.0, "LDA": -0.03, "RPBE": 0.04}, {"member": "Ta-ended TaN(111)", "note": "Its cell has 79 Å², with an electrode strained by up to 3%. It has doubts on a distorted electrode.", "r²SCAN+rVV10": 0.35, "PBEsol": 0.36, "LDA": 0.36, "RPBE": 0.3}, {"member": "Ti-ended TiN(111)", "note": "Its cell has 79 Å², with an electrode strained by up to 1%. The film is reconstructed at the face that the polarisation points towards, which can move a barrier by several tenths of an eV. It has doubts on a barrier that electrons in the film probably pin.", "r²SCAN+rVV10": 0.16, "PBEsol": 0.17, "LDA": 0.21, "RPBE": 0.09}, {"member": "W(110)", "note": "Its cell has 79 Å², with an electrode strained by up to 2%. It has doubts on the k-mesh.", "r²SCAN+rVV10": -0.07, "PBEsol": -0.08, "LDA": -0.12, "RPBE": 0.03}], "agreement": {"margin": 0.03, "all methods": {"on_each_member's_sign": {"agree": 6, "disagree": 0, "too_close_to_tell": 2}, "on_each_pair's_order": {"agree": 25, "disagree": 1, "too_close_to_tell": 2}}, "PBEsol against r²SCAN+rVV10": {"on_each_member's_sign": {"agree": 7, "disagree": 0, "too_close_to_tell": 1}, "on_each_pair's_order": {"agree": 28, "disagree": 0}, "mean_difference": -0.0225, "mean_absolute_difference_as_percent_of_the_mean_size": 8.8, "mean_absolute_difference_in_changes_between_members_as_percent_of_their_mean_size": 8.0}, "LDA against r²SCAN+rVV10": {"on_each_member's_sign": {"agree": 7, "disagree": 0, "too_close_to_tell": 1}, "on_each_pair's_order": {"agree": 28, "disagree": 0}, "mean_difference": 0.00625, "mean_absolute_difference_as_percent_of_the_mean_size": 15.0, "mean_absolute_difference_in_changes_between_members_as_percent_of_their_mean_size": 14.6}, "RPBE against r²SCAN+rVV10": {"on_each_member's_sign": {"agree": 6, "disagree": 0, "too_close_to_tell": 2}, "on_each_pair's_order": {"agree": 25, "disagree": 1, "too_close_to_tell": 2}, "mean_difference": -0.107, "mean_absolute_difference_as_percent_of_the_mean_size": 49.8, "mean_absolute_difference_in_changes_between_members_as_percent_of_their_mean_size": 52.5}}}, {"quantity": "the energy of the change, with the film polarised upwards, in eV for each atom or OH added, removed or replaced, against the gases' molecules", "methods_and_checks": ["Each is a shorted, periodic stack at 0 K, relaxed in r²SCAN+rVV10 in VASP from one domain, with interfaces that the learned potential PET-MAD proposed. The other methods are single points on that structure. The electrodes are strained onto the film, by amounts and in cells that can differ between members. An alloy is one ordered arrangement. A stack with an electrode of pure Fe, Co or Ni has collinear spin, and any other has no spin, even if it's magnetic. These energies have no measured values to be checked against. Faces of nearly the same energy can have very different barriers, and the search can miss a lower one. Between HfO₂, Hf₀.₅Zr₀.₅O₂ and ZrO₂ on one electrode, beyond the usual shift between those films, 30% of the barriers differed by over 0.25 eV (14% of their mean), and the worst by 2.5 eV, which can reverse the change on switching. So such a difference may come from the face that was found, and not from the film or electrode."], "members": [{"member": "Mo(110)", "note": "Its cell has 79 Å², with an electrode strained by up to 3%. The film is reconstructed at the face that the polarisation points towards, which can move a barrier by several tenths of an eV.", "r²SCAN+rVV10": -4.55, "PBEsol": -4.21, "LDA": -4.68, "RPBE": -3.68}, {"member": "N-ended TiN(111)", "note": "Its cell has 79 Å², with an electrode strained by up to 1%. The film is reconstructed at the face that the polarisation points towards, which can move a barrier by several tenths of an eV. It has doubts on a distorted electrode.", "r²SCAN+rVV10": -2.21, "PBEsol": -1.68, "LDA": -1.46, "RPBE": -3.13}, {"member": "O-ended IrO₂(100)", "note": "Its cell has 79 Å², with an electrode strained by up to 5%. Polarised downwards: Its polarisation reversed. The film is reconstructed at both faces, which can move a barrier by several tenths of an eV.", "r²SCAN+rVV10": -0.84, "PBEsol": -0.95, "LDA": -1.3, "RPBE": -0.36}, {"member": "O-ended RuO₂(100)", "note": "Its cell has 79 Å², with an electrode strained by up to 4%. The film is reconstructed at both faces, which can move a barrier by several tenths of an eV. It has doubts on spin.", "r²SCAN+rVV10": -0.53, "PBEsol": -0.63, "LDA": -1.01, "RPBE": 0.01}, {"member": "RuAl(110)", "note": "Its cell has 79 Å², with an electrode strained by up to 3%. The film is reconstructed at the face that the polarisation points towards, which can move a barrier by several tenths of an eV. It has doubts on the k-mesh.", "r²SCAN+rVV10": -4.06, "PBEsol": -3.73, "LDA": -4.2, "RPBE": -3.27}, {"member": "Si-ended CoSi₂(001)", "note": "Its cell has 26 Å², with an electrode strained by up to 5%.", "r²SCAN+rVV10": -4.04, "PBEsol": -3.74, "LDA": -4.22, "RPBE": -3.25}, {"member": "Ta-ended TaN(111)", "note": "Its cell has 79 Å², with an electrode strained by up to 3%. It has doubts on a distorted electrode.", "r²SCAN+rVV10": -4.9, "PBEsol": -4.49, "LDA": -4.97, "RPBE": -4.03}, {"member": "Ti-ended TiN(111)", "note": "Its cell has 79 Å², with an electrode strained by up to 1%. The film is reconstructed at the face that the polarisation points towards, which can move a barrier by several tenths of an eV. It has doubts on a barrier that electrons in the film probably pin.", "r²SCAN+rVV10": -5.46, "PBEsol": -5.07, "LDA": -5.53, "RPBE": -4.65}, {"member": "W(110)", "note": "Its cell has 79 Å², with an electrode strained by up to 2%. It has doubts on the k-mesh.", "r²SCAN+rVV10": -4.29, "PBEsol": -4.01, "LDA": -4.5, "RPBE": -3.39}], "agreement": {"margin": 0.05, "all methods": {"on_each_member's_sign": {"agree": 8, "disagree": 0, "too_close_to_tell": 1}, "on_each_pair's_order": {"agree": 35, "disagree": 0, "too_close_to_tell": 1}}, "PBEsol against r²SCAN+rVV10": {"on_each_member's_sign": {"agree": 9, "disagree": 0}, "on_each_pair's_order": {"agree": 35, "disagree": 0, "too_close_to_tell": 1}, "mean_difference": 0.263, "mean_absolute_difference_as_percent_of_the_mean_size": 9.0, "mean_absolute_difference_in_changes_between_members_as_percent_of_their_mean_size": 11.8}, "LDA against r²SCAN+rVV10": {"on_each_member's_sign": {"agree": 9, "disagree": 0}, "on_each_pair's_order": {"agree": 35, "disagree": 0, "too_close_to_tell": 1}, "mean_difference": -0.11, "mean_absolute_difference_as_percent_of_the_mean_size": 8.1, "mean_absolute_difference_in_changes_between_members_as_percent_of_their_mean_size": 17.4}, "RPBE against r²SCAN+rVV10": {"on_each_member's_sign": {"agree": 8, "disagree": 0, "too_close_to_tell": 1}, "on_each_pair's_order": {"agree": 35, "disagree": 0, "too_close_to_tell": 1}, "mean_difference": 0.57, "mean_absolute_difference_as_percent_of_the_mean_size": 22.6, "mean_absolute_difference_in_changes_between_members_as_percent_of_their_mean_size": 24.8}}}, {"quantity": "the energy of the change, with the film polarised downwards, in eV for each atom or OH added, removed or replaced, against the gases' molecules", "methods_and_checks": ["Each is a shorted, periodic stack at 0 K, relaxed in r²SCAN+rVV10 in VASP from one domain, with interfaces that the learned potential PET-MAD proposed. The other methods are single points on that structure. The electrodes are strained onto the film, by amounts and in cells that can differ between members. An alloy is one ordered arrangement. A stack with an electrode of pure Fe, Co or Ni has collinear spin, and any other has no spin, even if it's magnetic. These energies have no measured values to be checked against. Faces of nearly the same energy can have very different barriers, and the search can miss a lower one. Between HfO₂, Hf₀.₅Zr₀.₅O₂ and ZrO₂ on one electrode, beyond the usual shift between those films, 30% of the barriers differed by over 0.25 eV (14% of their mean), and the worst by 2.5 eV, which can reverse the change on switching. So such a difference may come from the face that was found, and not from the film or electrode."], "members": [{"member": "Mo(110)", "note": "Its cell has 79 Å², with an electrode strained by up to 3%. The film is reconstructed at the face that the polarisation points towards, which can move a barrier by several tenths of an eV.", "r²SCAN+rVV10": -4.28, "PBEsol": -3.97, "LDA": -4.42, "RPBE": -3.48}, {"member": "N-ended TiN(111)", "note": "Its cell has 79 Å², with an electrode strained by up to 1%. The film is reconstructed at the face that the polarisation points towards, which can move a barrier by several tenths of an eV. It has doubts on a distorted electrode.", "r²SCAN+rVV10": -3.95, "PBEsol": -3.22, "LDA": -3.47, "RPBE": -3.33}, {"member": "O-ended RuO₂(100)", "note": "Its cell has 79 Å², with an electrode strained by up to 4%. The film is reconstructed at both faces, which can move a barrier by several tenths of an eV. It has doubts on spin.", "r²SCAN+rVV10": 0.57, "PBEsol": 0.53, "LDA": 0.2, "RPBE": 0.95}, {"member": "RuAl(110)", "note": "Its cell has 79 Å², with an electrode strained by up to 3%. The film is reconstructed at the face that the polarisation points towards, which can move a barrier by several tenths of an eV. It has doubts on the k-mesh.", "r²SCAN+rVV10": -3.66, "PBEsol": -3.32, "LDA": -3.79, "RPBE": -2.77}, {"member": "Si-ended CoSi₂(001)", "note": "Its cell has 26 Å², with an electrode strained by up to 5%.", "r²SCAN+rVV10": -4.08, "PBEsol": -3.74, "LDA": -4.17, "RPBE": -3.31}, {"member": "Ta-ended TaN(111)", "note": "Its cell has 79 Å², with an electrode strained by up to 3%. It has doubts on a distorted electrode.", "r²SCAN+rVV10": -5.47, "PBEsol": -5.08, "LDA": -5.57, "RPBE": -4.53}, {"member": "Ti-ended TiN(111)", "note": "Its cell has 79 Å², with an electrode strained by up to 1%. The film is reconstructed at the face that the polarisation points towards, which can move a barrier by several tenths of an eV. It has doubts on a barrier that electrons in the film probably pin.", "r²SCAN+rVV10": -5.72, "PBEsol": -5.35, "LDA": -5.86, "RPBE": -4.79}, {"member": "W(110)", "note": "Its cell has 79 Å², with an electrode strained by up to 2%. It has doubts on the k-mesh.", "r²SCAN+rVV10": -4.18, "PBEsol": -3.88, "LDA": -4.31, "RPBE": -3.44}], "agreement": {"margin": 0.05, "all methods": {"on_each_member's_sign": {"agree": 8, "disagree": 0}, "on_each_pair's_order": {"agree": 25, "disagree": 1, "too_close_to_tell": 2}}, "PBEsol against r²SCAN+rVV10": {"on_each_member's_sign": {"agree": 8, "disagree": 0}, "on_each_pair's_order": {"agree": 27, "disagree": 1}, "mean_difference": 0.342, "mean_absolute_difference_as_percent_of_the_mean_size": 8.8, "mean_absolute_difference_in_changes_between_members_as_percent_of_their_mean_size": 11.1}, "LDA against r²SCAN+rVV10": {"on_each_member's_sign": {"agree": 8, "disagree": 0}, "on_each_pair's_order": {"agree": 27, "disagree": 1}, "mean_difference": -0.0775, "mean_absolute_difference_as_percent_of_the_mean_size": 5.0, "mean_absolute_difference_in_changes_between_members_as_percent_of_their_mean_size": 11.7}, "RPBE against r²SCAN+rVV10": {"on_each_member's_sign": {"agree": 8, "disagree": 0}, "on_each_pair's_order": {"agree": 26, "disagree": 0, "too_close_to_tell": 2}, "mean_difference": 0.759, "mean_absolute_difference_as_percent_of_the_mean_size": 19.0, "mean_absolute_difference_in_changes_between_members_as_percent_of_their_mean_size": 11.0}}}]}